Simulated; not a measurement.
{"material": "amorphous Y₀.₈Si₀.₂O₁.₆ on monolayer WSe₂", "family": "amorphous insulators on monolayer channels", "design": {"channel": "WSe2", "host": "Y", "guest": "Si", "share": 0.2, "nitrogen": 0}, "what": "one periodic stack of amorphous Y₀.₈Si₀.₂O₁.₆ and monolayer WSe₂, with two interfaces", "formula": "W12Y36H8O76Se24Si9", "method": "A stack is periodic, with one perfect trigonal prismatic sheet of 12 formula units between the two faces of a film of the insulator. The film was melted and quenched alone by the learned potential PET-MAD, with every mass set to 25 u, and four hydrogens on each face, which extra anions balance (two H₂O in an oxide). Restraints kept it within 21 Å, the anions apart, and each hydrogen on an anion near its face. That potential, with D3's dispersion, laid the sheet on the film and set the stack's height. Then r²SCAN+rVV10 relaxed its atoms for up to about eight steps at Γ, and r²SCAN at one other k-point lined up the sheet and the film's middle by the potentials at their atoms. The insulator's edges are medians over 6 cells of the glass alone, which PET-MAD quenched and r²SCAN relaxed. They are from PBE0 with 1/ε∞ of exact exchange, in one snapshot of PET-MAD's zero-point and 300 K vibrations. The sheet is cut from the 2H crystal, as r²SCAN+rVV10 relaxes that. Its edges are the free sheet's in HSE06, each moved as spin–orbit coupling moves r²SCAN's. The code is our DFT code, but for the crystal, the spin–orbit shifts and the glass's ε∞, which are VASP's.", "check_against_measurements": {"summary": "This method failed its check, against 20 barriers for holes by photoemission on MoS₂ and WS₂ of one or more layers. A change of insulator was 1.31 eV off (root mean square), where 0.5 was allowed and predicting no change gives 1.28. The values were 1.0 eV off, and the worst, one each of TiO₂ and ZnO, 2.5 eV. Three changes of channel on silica were 0.95 eV off, against 0.57. Six conduction edges by internal photoemission were from 0.4 eV too low to 1.4 eV too high. These figures are from before hydrogen was tethered to the anions in the melt. The channel's gap, which the barrier for electrons subtracts, is unchecked, as are the density, the permittivity and the bonds.", "properties": {}}, "caveats": ["The barriers rest on the dipoles of the film's faces, which the potential and the assumed amount of hydrogen set, and the standard errors leave that out. The potential feels no long-range field, and nothing keeps a film unpolarised. So a stack's barriers are for the film's middle, between faces whose own can differ by 2 eV. An insulator that is grown on a sheet may meet it quite differently, and its screening of the sheet's gap isn't included.", "A stack has a gap if r²SCAN gives it over 0.3 eV at its one k-point. The others are averaged in, and the mean is unsound if they are the majority.", "By our own rule, a cell is partly crystallised if its cations' strongest Bragg peak is over half a perfect crystal's. Glassy ones have 0.15 to 0.4 of it, and some lie between.", "The hybrid's gaps of these glasses can miss those of real films by about 2 eV either way. Silica's is 9.9 eV against a measured 8.9 (Afanas'ev and Stesmans, 2000).", "The quick quench leaves defects in some films, such as molecules of water, or silicon with under four anions."], "this_stack": {"electron_barrier_ev": 2.806, "hole_barrier_ev": 1.703, "r2scan_gap_at_one_k_point_ev": 2.234}, "mean_of_all_stacks": {"electron_barrier_ev": 2.664, "hole_barrier_ev": 1.844, "percent_with_a_gap": 100.0}, "partly_crystallised": false, "strongest_bragg_peak_of_the_cations": 0.362, "closest_pair_across_without_hydrogen": {"atoms": "Se–O", "angstrom": 2.99}, "hydrogens_on_no_anion": 0, "oxygens_with_two_or_more_hydrogens": 0, "silicons_with_under_four_anions": 0, "quench_ps": 14.7, "structure_from_learned_potential": {"lattice_angstrom": [[11.424, 0.0, 0.0], [-5.712, 9.894, 0.0], [0.0, 0.0, 24.691]], "sites_fractional": [["W", 0.2334, 0.6903, 0.074], ["Se", 0.9021, 0.3585, 0.0052], ["Se", 0.8985, 0.356, 0.1405], ["W", 0.4008, 0.0229, 0.0724], ["Se", 0.0678, 0.6907, 0.0069], ["Se", 0.0659, 0.6902, 0.141], ["W", 0.2335, 0.1899, 0.0727], ["Se", 0.8998, 0.856, 0.0061], ["Se", 0.8994, 0.8566, 0.1405], ["W", 0.4011, 0.5249, 0.0737], ["Se", 0.0662, 0.1902, 0.0062], ["Se", 0.0667, 0.1895, 0.1399], ["W", 0.5684, 0.8574, 0.0732], ["Se", 0.2326, 0.5236, 0.0072], ["Se", 0.2333, 0.5234, 0.1412], ["W", 0.5687, 0.3576, 0.0724], ["Se", 0.2328, 0.0224, 0.0056], ["Se", 0.2345, 0.024, 0.1397], ["W", 0.7335, 0.6899, 0.0739], ["Se", 0.4009, 0.3581, 0.0059], ["Se", 0.401, 0.3566, 0.1397], ["W", 0.8988, 0.0228, 0.0729], ["Se", 0.569, 0.6913, 0.0072], ["Se", 0.567, 0.6906, 0.1413], ["W", 0.7357, 0.1901, 0.0716], ["Se", 0.4, 0.8549, 0.0056], ["Se", 0.402, 0.8576, 0.1399], ["W", 0.8997, 0.5233, 0.0733], ["Se", 0.5671, 0.1897, 0.0048], ["Se", 0.5704, 0.1903, 0.138], ["W", 0.0662, 0.8567, 0.0735], ["Se", 0.7344, 0.5248, 0.0054], ["Se", 0.7328, 0.5226, 0.1408], ["W", 0.0659, 0.3569, 0.0738], ["Se", 0.7334, 0.0221, 0.0046], ["Se", 0.7339, 0.0245, 0.1403], ["O", 0.7233, 0.9887, 0.6488], ["Y", 0.5127, 0.5722, 0.7484], ["Si", 0.601, 0.8754, 0.3207], ["O", 0.3847, 0.1251, 0.7393], ["O", 0.9792, 0.6521, 0.8777], ["O", 0.9135, 0.9553, 0.394], ["O", 0.973, 0.6907, 0.7753], ["O", 0.7543, 0.945, 0.5317], ["O", 0.9147, 0.8238, 0.486], ["O", 0.3785, 0.3778, 0.7913], ["Y", 0.6093, 0.1873, 0.2884], ["O", 0.0882, 0.4883, 0.7712], ["Y", 0.7508, 0.925, 0.4466], ["O", 0.8033, 0.1906, 0.2703], ["O", 0.8906, 0.6049, 0.3903], ["Y", 0.2522, 0.064, 0.8063], ["Y", 0.3835, 0.9413, 0.7191], ["O", 0.114, 0.9184, 0.349], ["O", 0.1552, 0.3225, 0.7153], ["Y", 0.6926, 0.9627, 0.7957], ["Y", 0.4396, 0.2409, 0.663], ["Y", 0.8395, 0.4993, 0.5782], ["O", 0.4631, 0.9666, 0.4789], ["O", 0.4814, 0.0784, 0.641], ["Y", 0.9848, 0.3703, 0.3074], ["Y", 0.4231, 0.9467, 0.3891], ["O", 0.185, 0.795, 0.6818], ["Y", 0.2871, 0.6814, 0.2839], ["O", 0.8982, 0.0813, 0.7558], ["Y", 0.1802, 0.3652, 0.8025], ["Y", 0.0506, 0.4589, 0.6804], ["Si", 0.4788, 0.675, 0.8523], ["O", 0.2807, 0.7423, 0.5318], ["Y", 0.4314, 0.2872, 0.4021], ["O", 0.0486, 0.9988, 0.2522], ["O", 0.6351, 0.4657, 0.385], ["Y", 0.7782, 0.3228, 0.4408], ["Y", 0.9002, 0.8639, 0.3153], ["O", 0.2209, 0.1742, 0.4548], ["Y", 0.9744, 0.7716, 0.698], ["O", 0.276, 0.9658, 0.5415], ["O", 0.2091, 0.5306, 0.4495], ["Y", 0.6974, 0.1598, 0.666], ["Y", 0.5317, 0.5162, 0.5863], ["O", 0.4344, 0.2695, 0.5742], ["Si", 0.9749, 0.0117, 0.7863], ["O", 0.4189, 0.5927, 0.9093], ["Y", 0.2085, 0.5185, 0.5411], ["Y", 0.7614, 0.6197, 0.4588], ["O", 0.4489, 0.1812, 0.239], ["O", 0.7485, 0.9265, 0.2971], ["O", 0.3063, 0.2579, 0.3092], ["O", 0.4237, 0.4429, 0.6757], ["O", 0.0835, 0.2582, 0.3453], ["O", 0.5503, 0.8339, 0.8563], ["O", 0.7143, 0.5778, 0.7343], ["O", 0.591, 0.8961, 0.3879], ["Si", 0.261, 0.3722, 0.6653], ["Si", 0.2416, 0.3499, 0.3258], ["O", 0.2295, 0.4559, 0.2849], ["O", 0.6176, 0.6962, 0.4446], ["Y", 0.0776, 0.3032, 0.4337], ["Si", 0.7699, 0.5281, 0.3442], ["O", 0.0637, 0.9834, 0.7401], ["Y", 0.9908, 0.1035, 0.6702], ["O", 0.2775, 0.8717, 0.257], ["Y", 0.8062, 0.6464, 0.8266], ["O", 0.7257, 0.2439, 0.5743], ["O", 0.5976, 0.0517, 0.7469], ["Si", 0.7314, 0.4679, 0.6977], ["Y", 0.8464, 0.8354, 0.5685], ["Y", 0.1275, 0.6724, 0.812], ["O", 0.0018, 0.0612, 0.5834], ["O", 0.0562, 0.5492, 0.594], ["O", 0.7236, 0.1482, 0.8452], ["O", 0.9607, 0.7383, 0.6064], ["O", 0.2395, 0.3581, 0.8898], ["O", 0.535, 0.9685, 0.3013], ["O", 0.8864, 0.5219, 0.6799], ["O", 0.4239, 0.1864, 0.8563], ["O", 0.2256, 0.2265, 0.6398], ["O", 0.2337, 0.4798, 0.634], ["O", 0.5599, 0.2513, 0.4622], ["Y", 0.0847, 0.9556, 0.4325], ["Y", 0.4281, 0.6372, 0.404], ["O", 0.0794, 0.2996, 0.5245], ["O", 0.9225, 0.2537, 0.651], ["O", 0.2136, 0.8439, 0.4446], ["O", 0.3609, 0.608, 0.8055], ["Y", 0.2474, 0.0463, 0.2876], ["O", 0.8425, 0.1735, 0.4621], ["Si", 0.3077, 0.8755, 0.4986], ["O", 0.7187, 0.594, 0.5449], ["O", 0.9678, 0.3935, 0.3932], ["O", 0.6223, 0.7222, 0.622], ["O", 0.3319, 0.423, 0.3815], ["O", 0.8497, 0.8659, 0.6702], ["O", 0.444, 0.1305, 0.3525], ["Y", 0.2223, 0.2209, 0.5446], ["O", 0.6665, 0.4279, 0.8401], ["O", 0.3092, 0.7347, 0.3698], ["O", 0.3545, 0.4485, 0.5381], ["Y", 0.5138, 0.1472, 0.5416], ["O", 0.6484, 0.4377, 0.6405], ["O", 0.8572, 0.876, 0.8152], ["O", 0.6144, 0.7955, 0.7258], ["O", 0.865, 0.4915, 0.4916], ["Si", 0.6932, 0.8395, 0.6674], ["O", 0.6659, 0.316, 0.7223], ["Y", 0.8685, 0.1546, 0.5527], ["O", 0.0843, 0.5852, 0.3111], ["O", 0.4936, 0.7148, 0.3125], ["O", 0.5902, 0.6261, 0.8347], ["Y", 0.1588, 0.7729, 0.5967], ["O", 0.7861, 0.6434, 0.3032], ["O", 0.0938, 0.1263, 0.8245], ["O", 0.2746, 0.8834, 0.7975], ["Y", 0.0954, 0.6215, 0.4002], ["Y", 0.4689, 0.3915, 0.8691], ["Y", 0.5994, 0.2248, 0.8056], ["O", 0.765, 0.3893, 0.3203], ["H", 0.0308, 0.0532, 0.2277], ["H", 0.3552, 0.9179, 0.2337], ["H", 0.4454, 0.2636, 0.2354], ["H", 0.7951, 0.1011, 0.2735], ["H", 0.9787, 0.6336, 0.9158], ["H", 0.7425, 0.1565, 0.8835], ["H", 0.3304, 0.506, 0.9076], ["H", 0.1767, 0.2861, 0.913]]}, "structure_after_r2scan": {"lattice_angstrom": [[11.424, 0.0, 0.0], [-5.712, 9.894, 0.0], [0.0, 0.0, 24.691]], "sites_fractional": [["W", 0.2726, 0.6885, 0.0795], ["Se", 0.9399, 0.3544, 0.0114], ["Se", 0.9393, 0.3549, 0.1471], ["W", 0.4385, 0.0203, 0.0793], ["Se", 0.1062, 0.6877, 0.0117], ["Se", 0.105, 0.6879, 0.1471], ["W", 0.2725, 0.1879, 0.0787], ["Se", 0.9385, 0.8538, 0.0109], ["Se", 0.9373, 0.8522, 0.1464], ["W", 0.4399, 0.523, 0.0785], ["Se", 0.1049, 0.1877, 0.0118], ["Se", 0.1058, 0.187, 0.147], ["W", 0.6061, 0.8541, 0.0791], ["Se", 0.27, 0.5209, 0.0127], ["Se", 0.2735, 0.522, 0.1472], ["W", 0.606, 0.3542, 0.0787], ["Se", 0.2724, 0.0206, 0.0112], ["Se", 0.2706, 0.0205, 0.1463], ["W", 0.772, 0.687, 0.0789], ["Se", 0.4395, 0.3554, 0.0107], ["Se", 0.4394, 0.3563, 0.1455], ["W", 0.9387, 0.0199, 0.0791], ["Se", 0.6072, 0.689, 0.0112], ["Se", 0.6061, 0.6876, 0.1471], ["W", 0.7737, 0.1875, 0.079], ["Se", 0.439, 0.854, 0.0115], ["Se", 0.4399, 0.8544, 0.1472], ["W", 0.939, 0.5206, 0.0792], ["Se", 0.6058, 0.1865, 0.0115], ["Se", 0.6076, 0.1877, 0.146], ["W", 0.1048, 0.8541, 0.0789], ["Se", 0.7727, 0.5207, 0.0112], ["Se", 0.7718, 0.5203, 0.1469], ["W", 0.1053, 0.3543, 0.0798], ["Se", 0.7726, 0.0205, 0.0112], ["Se", 0.7727, 0.0203, 0.1468], ["O", 0.7007, 0.9914, 0.6399], ["Y", 0.5064, 0.5812, 0.7441], ["Si", 0.5966, 0.8713, 0.3206], ["O", 0.3656, 0.1256, 0.7341], ["O", 0.9686, 0.6579, 0.877], ["O", 0.8905, 0.8779, 0.4124], ["O", 0.9633, 0.6905, 0.7726], ["O", 0.758, 0.9401, 0.5193], ["O", 0.9663, 0.8083, 0.5079], ["O", 0.3698, 0.3852, 0.7851], ["Y", 0.6061, 0.1897, 0.2864], ["O", 0.0836, 0.4983, 0.7674], ["Y", 0.7375, 0.9334, 0.4346], ["O", 0.8058, 0.208, 0.2606], ["O", 0.8897, 0.6315, 0.3794], ["Y", 0.2337, 0.0614, 0.801], ["Y", 0.3628, 0.9444, 0.7081], ["O", 0.1387, 0.9285, 0.3594], ["O", 0.1425, 0.3283, 0.713], ["Y", 0.6727, 0.9661, 0.7904], ["Y", 0.428, 0.2501, 0.6602], ["Y", 0.8175, 0.4957, 0.5716], ["O", 0.4568, 0.9661, 0.475], ["O", 0.4709, 0.0898, 0.635], ["Y", 0.9775, 0.3676, 0.3073], ["Y", 0.3852, 0.932, 0.3836], ["O", 0.1641, 0.8238, 0.6669], ["Y", 0.2735, 0.6681, 0.2813], ["O", 0.8796, 0.0841, 0.7536], ["Y", 0.1743, 0.3748, 0.7998], ["Y", 0.0349, 0.4619, 0.6771], ["Si", 0.4764, 0.6789, 0.8521], ["O", 0.2758, 0.7514, 0.5384], ["Y", 0.4247, 0.2879, 0.4027], ["O", 0.0346, 0.9706, 0.2617], ["O", 0.6335, 0.4694, 0.388], ["Y", 0.7604, 0.3192, 0.4366], ["Y", 0.8975, 0.8269, 0.327], ["O", 0.2099, 0.1766, 0.4555], ["Y", 0.9586, 0.7791, 0.6971], ["O", 0.2656, 0.9739, 0.5321], ["O", 0.1981, 0.5365, 0.4503], ["Y", 0.6852, 0.1676, 0.6613], ["Y", 0.5191, 0.5222, 0.5804], ["O", 0.4208, 0.2761, 0.5707], ["Si", 0.9594, 0.0169, 0.7839], ["O", 0.4281, 0.5933, 0.9098], ["Y", 0.1909, 0.5254, 0.5415], ["Y", 0.7739, 0.6504, 0.4543], ["O", 0.4466, 0.1952, 0.24], ["O", 0.752, 0.907, 0.3202], ["O", 0.2978, 0.2553, 0.3104], ["O", 0.4118, 0.4522, 0.6718], ["O", 0.0697, 0.2481, 0.3469], ["O", 0.5482, 0.8378, 0.8561], ["O", 0.7061, 0.5857, 0.729], ["O", 0.5573, 0.8908, 0.3845], ["Si", 0.2485, 0.3794, 0.6629], ["Si", 0.2278, 0.3422, 0.3275], ["O", 0.2138, 0.445, 0.2855], ["O", 0.61, 0.7041, 0.4398], ["Y", 0.0746, 0.3127, 0.4344], ["Si", 0.7559, 0.5228, 0.3425], ["O", 0.0494, 0.9929, 0.7365], ["Y", 0.9808, 0.1109, 0.6682], ["O", 0.3093, 0.888, 0.2765], ["Y", 0.7965, 0.6473, 0.8234], ["O", 0.7147, 0.247, 0.5685], ["O", 0.5799, 0.0555, 0.7401], ["Si", 0.7151, 0.4705, 0.6924], ["Y", 0.8343, 0.8334, 0.5689], ["Y", 0.1173, 0.6751, 0.8109], ["O", 0.9885, 0.0628, 0.5817], ["O", 0.0339, 0.5547, 0.5886], ["O", 0.6984, 0.1454, 0.8405], ["O", 0.9119, 0.7135, 0.6131], ["O", 0.2355, 0.3604, 0.8875], ["O", 0.5646, 0.9795, 0.2892], ["O", 0.8659, 0.5039, 0.6792], ["O", 0.4056, 0.187, 0.8507], ["O", 0.2129, 0.2333, 0.6376], ["O", 0.2181, 0.4849, 0.6314], ["O", 0.5462, 0.2506, 0.4609], ["Y", 0.0949, 0.9512, 0.4455], ["Y", 0.4151, 0.6371, 0.4043], ["O", 0.0608, 0.3022, 0.5237], ["O", 0.9089, 0.2554, 0.6482], ["O", 0.2066, 0.8248, 0.4454], ["O", 0.351, 0.6109, 0.8087], ["Y", 0.2457, 0.047, 0.2902], ["O", 0.8309, 0.17, 0.4556], ["Si", 0.3068, 0.8744, 0.4985], ["O", 0.7031, 0.5995, 0.5371], ["O", 0.9603, 0.3963, 0.3925], ["O", 0.6114, 0.727, 0.6177], ["O", 0.3163, 0.4201, 0.3827], ["O", 0.8342, 0.8773, 0.6676], ["O", 0.4474, 0.1354, 0.3513], ["Y", 0.209, 0.2282, 0.5438], ["O", 0.6534, 0.4283, 0.8351], ["O", 0.2893, 0.7173, 0.3662], ["O", 0.3368, 0.4531, 0.5355], ["Y", 0.4977, 0.1497, 0.5397], ["O", 0.6362, 0.4456, 0.6344], ["O", 0.8466, 0.8759, 0.8109], ["O", 0.5953, 0.802, 0.7203], ["O", 0.8517, 0.4969, 0.4828], ["Si", 0.6769, 0.8469, 0.6622], ["O", 0.6318, 0.3175, 0.7167], ["Y", 0.8517, 0.1469, 0.5477], ["O", 0.0687, 0.5802, 0.3056], ["O", 0.483, 0.7151, 0.3077], ["O", 0.5834, 0.6293, 0.8302], ["Y", 0.1103, 0.7776, 0.5828], ["O", 0.7583, 0.6198, 0.2954], ["O", 0.0797, 0.1309, 0.822], ["O", 0.2568, 0.8819, 0.788], ["Y", 0.081, 0.6185, 0.3982], ["Y", 0.4566, 0.3947, 0.8632], ["Y", 0.5774, 0.2235, 0.7994], ["O", 0.7562, 0.3812, 0.3267], ["H", 0.0023, 0.0272, 0.2469], ["H", 0.4057, 0.9267, 0.2671], ["H", 0.4346, 0.2713, 0.2487], ["H", 0.7934, 0.1184, 0.2582], ["H", 0.96, 0.6291, 0.9141], ["H", 0.7076, 0.1454, 0.8792], ["H", 0.3344, 0.5169, 0.9107], ["H", 0.1687, 0.2749, 0.9026]]}, "definitions": "The barrier for holes is the channel's valence edge less the insulator's, and that for electrons is the insulator's conduction edge less the channel's. By our own rule, the glass's valence edge passes over one filled level for every 20 anions, which in oxides usually puts it 0.2 to 0.7 eV under the highest, and with nitrogen can put it further. Its conduction edge passes over up to as many empty levels that are spread over fewer than ten atoms.", "run_times": ["r²SCAN and HSE06 on the channel in our DFT code, 2 runs (3 to 12 atoms): 24 to 45 s each on 16 vCPUs (AMD EPYC, Intel Xeon).", "melt, quench and vibrations of the glass with PET-MAD, 6 runs (104 atoms): 2,905 to 3,006 s each on 4 vCPUs (AMD EPYC).", "r²SCAN relaxation of the glass in our DFT code, 6 runs (104 atoms): 149 to 583 s each on 16 vCPUs (AMD EPYC, Intel Xeon).", "levels of the glass in our DFT code, once with HSE06 and twice with dielectric-dependent PBE0, 6 runs (104 atoms): 224 to 432 s each on 16 vCPUs (AMD EPYC, Intel Xeon).", "melt and quench of the film with PET-MAD, 16 runs (129 atoms): 1,687 to 2,812 s each on 4 vCPUs (AMD EPYC).", "relaxation of the sheet on the film with PET-MAD and D3, 16 runs (165 atoms): 199 to 352 s each on 4 vCPUs (Intel Xeon).", "r²SCAN+rVV10 relaxation of the stack in our DFT code, 16 runs (165 atoms): 76 to 188 s each on 16 vCPUs (AMD EPYC)."]}